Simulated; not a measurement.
{"formula": "Nb9O21(PO4)", "space_group": "I-4", "property": "point defect", "of": {"defect": "F on O's site", "site": ["O", "8g", 0.1753, 0.7799, 0.0175]}, "method": {"name": "r²SCAN supercell at one k-point, searched from several starting structures in PBEsol, relaxed in VASP, given its energies by single points in our DFT code, corrected for its size, and set against HSE06's band edges", "program": "VASP 6.6.1 for the supercells' structures, with our DFT code for their energies, our DFT code for the band edges and the permittivity, and pydefect 0.10.1 for the correction", "known_error": "Twenty donors' levels were 0.15 eV from measured ones on average, but the seven deeper than 0.1 eV were 0.4 off and the worst 1.4; formation energies were 0.5 eV off for Schottky and Frenkel pairs, nearly all in halides, and a like calculation of neutral oxygen vacancies was 0.8 eV off. All those tests but the oxygen vacancies' had VASP's energies for the supercells, and not our DFT code's. The cells weren't relaxed again in our DFT code, which would usually change the energies only slightly."}, "notes": ["Only the nearest neighbours are listed, so longer bonds may be left out. In such a compound of Nb, HSE06's gap may be too wide as well as too narrow, and the levels' depths err with it. The edges' error also passes into the formation energies of charged states, and of those with a shallow or localised carrier.", "The remaining notes are on the crystal's structure and ground state.", "The gap in r²SCAN is typically 20 to 30% too narrow, by our tests."], "caution": "Some of these results are doubtful; see the notes after them.", "structure": {"cell": {"a": 15.671, "c": 3.823}, "sites": [["Nb", "2a", 0, 0, 0], ["Nb", "8g", 0.1093, 0.2181, -0.0068], ["Nb", "8g", 0.1131, 0.6709, -0.0036], ["P", "2c", 0, 0.5, 0.25], ["O", "2b", 0, 0, 0.5], ["O", "8g", 0.0106, 0.7198, -0.0097], ["O", "8g", 0.0508, 0.4352, 0.469], ["O", "8g", 0.053, 0.116, -0.0023], ["O", "8g", 0.1128, 0.252, 0.4912], ["O", "8g", 0.1554, 0.3553, -0.0095], ["O", "8g", 0.1753, 0.7799, 0.0175]], "relaxed_in": "r²SCAN", "starting_structure": "a measured one from the Crystallography Open Database"}, "values": {"host_band_gap_eV": 3.69, "stable_charges": [1, 0], "further_charges_may_be_stable": true, "transition_levels": [{"charges": "+1/0", "above_valence_band_eV": 3.69, "below_conduction_band_eV": 0.0, "kind": "shallow donor"}], "formation_energy_with_fermi_level_at_valence_band_top_eV": {"+1": -3.48, "0": 0.2}, "formation_energy_with_fermi_level_in_mid_gap_eV": -1.64, "growth_for_these_energies": {"favours_the_defect": "most", "chemical_potentials_from_elements_at_0_K_eV": {"F": -3.91, "O": -3.33}, "in_equilibrium_with": ["solid NbO(PO₄) from the Materials Project", "solid NbP from the Materials Project", "solid NbO₂F from our own calculations"]}}, "ground_state": {"method": "r²SCAN", "program": "our DFT code", "energy_above_hull_meV_per_atom": 0, "magnetic_order": "none"}, "notes_on_the_results": {"notes": ["By its imaginary polar vibration the perfect crystal would distort at 0 K, and these numbers are for the undistorted form.", "Charges from +1 to −1 were calculated, in a supercell of 105 atoms whose images lie 11.5 Å apart. There, at one mean-value k-point, away from Γ, VASP relaxed twelve defect structures with PBEsol, and then, with r²SCAN, the best at each charge that the defect held. A relaxation stops, often at its first step in the second functional, once it is predicted to gain under 4 meV more in the first or 8 meV in the second, and that gain is counted. One that runs out of steps may have up to 50 meV left. The size correction (after Kumagai and Oba) uses a static permittivity taken as 49 to over 200 by axis. In our DFT code's perturbation theory with r²SCAN a polar vibration is imaginary, at 150i cm⁻¹, so the crystal has no static permittivity of its own, and that vibration is taken as real and very soft. Of three sites it is on the one that is lowest at a charge of +1, by 0.18 and 0.74 eV in PBEsol. Its other charges were started only there, and on another site its levels may differ. Of the seven sites that O has, only three were calculated.", "Aligned by the mean electrostatic potential, HSE06's valence-band top lies 0.72 eV below r²SCAN's, and its conduction-band bottom 0.31 eV above r²SCAN's, whose gap is 2.65 eV with the supercell's settings. Unless it is said below, a deep level stays put while those edges move, so its depth changes by that edge's shift.", "The formation energies and levels are from single points in our DFT code with r²SCAN, at the same k-point, on the structures that VASP relaxed: the perfect cell's and the defect's at a charge of +1. The elements' energies are our DFT code's too, as the chemical potentials are. The structures, the spins, the orbitals that decide which states count and the band masses are VASP's. So are r²SCAN's own gap and band edges above.", "The level (+1/0) is shallow: no deeper state of its electron was found by a search that began in PBEsol, and a hydrogen-like model with a calculated band mass of 1.1 free-electron masses binds it by under 0.01 eV.", "At a charge of +1, it has 2 Nb at 2.10 Å, where O had 2 Nb at 1.86 to 1.97 Å.", "At a charge of −1 the extra electrons spread widely from each of the search's usual starting structures that settled in PBEsol, whose conduction band lies too low. A DX centre isn't ruled out.", "F₂ and O₂ are taken as no richer than at 1000 K and 1 bar, and all else is at 0 K. With the Fermi level less than 3.48 eV above the valence-band top its energy is below zero, so it would form until it had pushed the Fermi level back.", "Another form of this crystal is 1 meV per atom lower, so this one may be unstable to a distortion that this supercell can't hold."]}, "run_times": {"this_property": ["Our DFT code, r²SCAN single point (35 atoms, 24 k-points): 21 s on 4 vCPUs (AMD EPYC).", "Our DFT code, HSE06 single point with band energies (35 atoms, 24 k-points, bands at 4 k-points): 5.2 min on 16 vCPUs (AMD EPYC).", "Our DFT code, r²SCAN single point with band energies (35 atoms, 40 k-points, bands at 4 k-points): 15 s on 16 vCPUs (AMD EPYC).", "Our DFT code, r²SCAN DFPT Γ-point phonons, permittivity and Born charges with their ground state (35 atoms, 40 k-points, further k-points of its own for the field's response): 3.6 min on 16 vCPUs (AMD EPYC).", "pydefect, finite-size charge corrections, 12 runs: 2 to 4 s each on 4 vCPUs (AMD EPYC), summing to 38 s.", "Our DFT code, r²SCAN single point, 2 runs (105 atoms, 1 k-point): 79 s and 2.3 min (charged cell) on 4 vCPUs (Intel Xeon).", "Its runs, timed or not, include those on the perfect crystal, and any on an element, but not those behind its hull of competing phases."]}}